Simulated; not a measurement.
{"formula": "Ba2LaTaO6", "space_group": "P2_1/c", "property": "point defect", "of": {"defect": "K on Ba's site"}, "method": {"name": "r²SCAN supercell at one k-point, searched from several starting structures in PBEsol, corrected for its size, and set against HSE06's band edges", "program": "VASP 6.6.1, with our DFT code for the band edges and the permittivity, and pydefect 0.10.1 for the correction", "known_error": "Twenty-four acceptors' levels were 0.26 eV from measured ones on average, and mostly too deep, and localised holes were up to 0.8 eV too deep; formation energies were 0.5 eV off for Schottky and Frenkel pairs, nearly all in halides, and a like calculation of neutral oxygen vacancies was 0.8 eV off."}, "notes": ["Charges from +1 to −1 were calculated, in a supercell of 80 atoms whose images lie 12.2 Å apart. There, at one mean-value k-point, away from Γ, VASP relaxed ten defect structures with PBEsol, and then, with r²SCAN, the best at each charge that the defect held. A relaxation stops, often at its first step in the second functional, once it is predicted to gain under 4 meV more in the first or 8 meV in the second, and that gain is counted. One that runs out of steps may have up to 50 meV left. The size correction (after Kumagai and Oba) uses a static permittivity of 31 to 47 by axis.", "The remaining notes are on the crystal's structure and ground state.", "In a wide-gap oxide of Ti, V, Nb, Ta, Mo or W, the gap in r²SCAN is typically 0 to 15% below the measured edge of absorption, by our tests."], "structure": {"cell": {"a": 6.165, "b": 6.097, "c": 10.537, "beta": 125.15}, "sites": [["Ba", "4e", 0.2585, 0.0067, 0.752], ["La", "2a", 0, 0, 0], ["Ta", "2d", 0.5, 0, 0.5], ["O", "4e", 0.2029, 0.0045, 0.2737], ["O", "4e", 0.3053, 0.7222, 0.0387], ["O", "4e", 0.3227, 0.2395, 0.5391]], "relaxed_in": "r²SCAN", "starting_structure": "a calculated one from the Materials Project"}, "values": {"host_band_gap_eV": 5.09, "stable_charges": [1, 0, -1], "transition_levels": [{"charges": "+1/0", "above_valence_band_eV": 0.8, "below_conduction_band_eV": 4.3}, {"charges": "0/-1", "above_valence_band_eV": 0.9, "below_conduction_band_eV": 4.19, "kind": "hole localised at the defect"}], "formation_energy_with_fermi_level_at_valence_band_top_eV": {"+1": 0.45, "0": 1.25, "-1": 2.15}, "formation_energy_with_fermi_level_in_mid_gap_eV": -0.4, "growth_for_these_energies": {"favours_the_defect": "most", "chemical_potentials_from_elements_at_0_K_eV": {"K": -1.73, "Ba": -4.76}, "in_equilibrium_with": ["O₂ gas at 1000 K and 1 bar", "solid K₃TaO₄ (structure by analogy)", "solid KLa₂TaO₆ (structure by analogy)"]}, "unpaired_electrons": {"+1": 0, "0": 1, "-1": 0}, "capture_of_a_carrier": {"charge_before": 0, "captures": "electron", "zero_phonon_line_eV": 4.19, "relaxation_energy_eV": 1.4, "mean_phonon_energy_meV": 53, "huang_rhys_factor": 26.5, "classical_barrier_to_nonradiative_capture_eV": 1.39, "emission_peak_if_radiative_eV": 2.79, "emission_width_at_300_K_eV": 0.73}}, "ground_state": {"method": "r²SCAN", "program": "our DFT code", "energy_above_hull_meV_per_atom": 0, "magnetic_order": "none"}, "notes_on_the_results": {"notes": ["Aligned by the mean electrostatic potential, HSE06's valence-band top lies 0.72 eV below r²SCAN's, and its conduction-band bottom 0.23 eV above r²SCAN's, whose gap is 4.15 eV with the supercell's settings. These values leave out spin–orbit coupling, which narrows the ground state's gap by 0.02 eV. Unless it is said below, a deep level stays put while those edges move, so its depth changes by that edge's shift.", "At the level (0/−1) the hole is localised on a pair of O that were 2.80 Å apart. Its energy is taken from the orbital that it empties, in the distorted cell with that orbital filled, since r²SCAN would spread it out, and moves with the valence-band top from r²SCAN to HSE06.", "At a charge of −1, it has 11 O at 2.81 to 3.40 Å, where Ba had 11 O at 2.70 to 3.44 Å. At a charge of +1, it has 9 O at 2.64 to 3.34 Å, where Ba had 8 O at 2.70 to 3.21 Å (of which 1 O is now 3.28 Å away), and lies 0.3 Å off the site, and one O atom has moved 1.0 Å towards the defect's site, and two O have formed a bond of 1.50 Å. At a charge of 0 the defect has the localised hole. It is shared by two O, which close from 2.80 to 2.31 Å and hold 43% and 42% of its orbital.", "At a charge of 0 the defect can capture an electron from the conduction-band bottom, which frees 4.19 eV. The atoms then move, by 4.3 amu^½ Å in mass-weighted distance, and give 1.40 eV to phonons, so the emission peaks at 2.79 eV. Of that relaxation, 0.32 eV is the correction for the cell's size, mostly for the ions' polarisation beyond it. The motion and its forces are only those within the cell. By the forces that set off that motion, the phonons' mean energy is 53 meV, and so the Huang–Rhys factor is 27. That makes the band 0.64 eV wide at half its height in the cold, and 0.73 eV at 300 K. The two states' parabolas cross 1.4 eV up, which is the classical barrier to capture without light. Any error in HSE06's gap passes into these energies. Stiff modes rule the phonons' mean energy, so the Huang–Rhys factor is a lower bound. In our tests in GaN, this method's emission peaks were 0.15 to 0.9 eV too low.", "By this method a hole also traps itself in the perfect crystal, by 0.67 eV, so no more than the rest of its depth binds it to the defect.", "O₂ is taken as no richer than at 1000 K and 1 bar, and all else is at 0 K. With the Fermi level less than 2.94 eV below the conduction-band bottom its energy is below zero, so it would form until it had pushed the Fermi level back.", "By this method, the last hole at a charge of +1 is bound hardly more deeply, if at all, than one that traps itself in the perfect crystal, which gains 0.67 eV with its self-interaction avoided. So it may belong or pass to the host, and that charge may not be stable. The charge 0 is stable by only 0.05 eV, which is within this method's error, so it may not be stable at all. This K has no valence electron left to give once the defect's charge is −1, so at +1 the further holes are on the host's atoms. Only the nearest neighbours are listed, so longer bonds may be left out. In such a compound of Ta, HSE06's gap may be too wide as well as too narrow, and the levels' depths err with it. The edges' error also passes into the formation energies of charged states, and of those with a shallow or localised carrier."]}, "run_times": {"this_property": ["Our DFT code, r²SCAN single point (20 atoms, 36 k-points): 9 s on 4 vCPUs (AMD EPYC).", "Our DFT code, r²SCAN single point (20 atoms, 108 k-points): 12 s on 16 vCPUs (AMD EPYC).", "Our DFT code, HSE06 single point with band energies (20 atoms, 18 k-points, bands at 4 k-points): 1.7 min on 16 vCPUs (AMD EPYC).", "Our DFT code, r²SCAN single point with band energies (20 atoms, 75 k-points, bands at 4 k-points): 13 s on 4 vCPUs (AMD EPYC).", "Our DFT code, r²SCAN DFPT Γ-point phonons, permittivity and Born charges with their ground state (20 atoms, 36 k-points, further k-points of its own for the field's response): 80 s on 16 vCPUs (AMD EPYC).", "pydefect, finite-size charge corrections, 19 runs: 2 to 3 s each on 4 vCPUs, summing to 40 s.", "Its runs, timed or not, include those on the perfect crystal, and any on an element, but not those behind its hull of competing phases."]}}